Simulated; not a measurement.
{"formula": "YbCoGe2", "space_group": "Cmcm", "property": "electric field gradients and quadrupole couplings", "method": {"name": "r²SCAN", "program": "dft", "known_error": "In our tests on 74 crystals, 83 quadrupole couplings of various elements lay typically 10% from the measured ones, and within 25% four times in five, though small ones can be far off."}, "notes": ["The gradients are for atoms at rest. Vzz is the tensor's principal value of largest size. A coupling is the size of eQVzz/h, for the isotope's tabulated quadrupole moment Q (Stone, IAEA, INDC(NDS)-0833, 2021). A site's number counts its element's sites in the structure's order.", "Spin–orbit coupling is left out, which can move the gradients at and beside Yb. In our tests it moved some heavy elements' by next to nothing, and Bi's in Bi₂Se₃ by over half.", "The remaining notes are on the crystal's structure and ground state.", "r²SCAN binds trivalent Yb too weakly, by about 0.6 eV for each Yb atom beyond its usual error, and divalent YbCl₂ by 0.4, in our tests against measurement. It also puts Yb's filled 4f levels too high, which narrows the gap of a compound of divalent Yb or closes it. r²SCAN puts the magnetic metals Cr, Fe and Co too low in energy beside many of their compounds, so one that has been made can seem unstable, most of all where that element is among its competing phases."], "caution": "Some of these results are doubtful; see the notes after them.", "structure": {"cell": {"a": 4.166, "b": 16.548, "c": 4.063}, "sites": [["Yb", "4c", 0, 0.1087, 0.25], ["Co", "4c", 0, 0.319, 0.25], ["Ge", "4c", 0, 0.4548, 0.25], ["Ge", "4c", 0, 0.7505, 0.25]], "relaxed_in": "r²SCAN", "starting_structure": "a calculated one from the Materials Project"}, "values": {"sites": {"Yb": {"Vzz_1e21_V_per_m2": null}, "Co": {"Vzz_1e21_V_per_m2": -0.54, "asymmetry": 0.44, "Vzz_axis": "along b (towards a neighbouring Ge)", "isotope": "59Co", "quadrupole_coupling_size_MHz": 5.53, "highest_NQR_line_MHz": 1.16}, "Ge1": {"Vzz_1e21_V_per_m2": 7.85, "asymmetry": 0.32, "isotope": "73Ge", "quadrupole_coupling_size_MHz": 37.2, "highest_NQR_line_MHz": 6.15}, "Ge2": {"Vzz_1e21_V_per_m2": -5.23, "asymmetry": 0.42, "isotope": "73Ge", "quadrupole_coupling_size_MHz": 24.8, "highest_NQR_line_MHz": 4.07}}}, "ground_state": {"method": "r²SCAN", "program": "dft", "energy_above_hull_meV_per_atom": 13, "magnetic_order": "none"}, "notes_on_the_results": {"notes": ["In 10²¹ V/m², Vzz comes out as +6.44 (asymmetry 0.02) at Yb. That isn't given as a value, since the f shell may be partly filled, and this calculation can't be relied on for which of its orbitals are filled.", "At Co, a coarser mesh of k-points changes the gradient by 8%.", "By Löwdin's projections, Co's d orbitals hold 8.04 electrons, and dxy + dx²−y² − (dxz + dyz)/2 − dz² is 0.00, with z along the axis of Vzz. These counts move charge from anions to cations, so they compare only between sites with like neighbours, and to about 0.03 electron. A positive imbalance makes Vzz more positive, but uneven p orbitals, which aren't counted, often outweigh it.", "At Ge1 and Ge2, a coarser mesh of k-points may change the gradient by up to a quarter, or by 0.04 × 10²¹ V/m² where it is small.", "The remaining notes are on the crystal's structure and ground state.", "Learned potentials relaxed some other structures of this formula and put them higher, and DFT didn't calculate them, so one may still be lower.", "Spin–orbit coupling takes the ground state's density of states at the Fermi level from 0.86 to 1.45 per eV per atom. So large a change may come from a sharp peak, and is then unreliable."]}, "run_times": {"this_property": ["r²SCAN single point with electric field gradients, 2 runs (8 atoms): 29 s (1,404 k-points) and 46 s (2,750 k-points) on 16 vCPUs (AMD EPYC).", "r²SCAN single point (8 atoms, 576 k-points): 52 s on 4 vCPUs (AMD EPYC).", "Together these used 23 vCPU-minutes."]}}